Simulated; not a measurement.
{"formula": "GaHfTe", "space_group": "P4/nmm", "property": "band gap", "method": {"name": "HSE06, without phonons or spin–orbit coupling, but for the values that name the coupling", "program": "dft", "known_error": "In our tests HSE06 closed several narrow gaps, of up to 0.3 eV, and an optical one of 0.75 eV. A zero can also be false where the real crystal has a lower symmetry."}, "notes": ["The calculation keeps the crystal's symmetry, so it could miss a gap that needs orbitals or charges to order, or atoms to pair."], "structure": {"origin_choice": 2, "cell": {"a": 3.838, "c": 8.732}, "sites": [["Ga", "2a", 0.75, 0.25, 0], ["Hf", "2c", 0.25, 0.25, 0.2526], ["Te", "2c", 0.25, 0.25, 0.6257]], "relaxed_in": "r²SCAN", "starting_structure": "a calculated one from the Alexandria database"}, "values": {"band_gap_eV": 0.0, "band_gap_with_spin_orbit_eV": 0.0}, "ground_state": {"method": "r²SCAN", "program": "dft", "energy_above_hull_meV_per_atom": 120, "band_gap_eV": 0.0, "band_gap_with_spin_orbit_eV": 0.0, "magnetic_order": "none"}, "notes_on_the_results": {"notes": ["When HSE06 is made self-consistent with spin–orbit coupling, there is still no gap."]}, "run_times": {"this_property": ["HSE06 single point with band energies (6 atoms, 147 k-points, bands at 12 k-points): 19 s on 16 vCPUs (AMD EPYC).", "r²SCAN+SOC single point with band energies (6 atoms, 196 k-points, with a search for the band edges over many further k-points): 11 s on 16 vCPUs (Intel Xeon).", "HSE06+SOC single point with band energies (6 atoms, 147 k-points, bands at 4 k-points): 2.2 min on 16 vCPUs (AMD EPYC).", "Together these used 43 vCPU-minutes."]}}